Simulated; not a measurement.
{"series": "SiH3F* → SiH2F* + H*, on the clean faces of conductors", "what_changes": "the face", "about": "These values are gathered from the members' own records, and the series may have further members that aren't given here. A pair of members is compared in the methods that have both. The methods disagree on it if two put it in opposite orders, each by more than any stated margin, and it's otherwise too close to tell if one is within that margin. Signs are counted likewise. A percentage is null where the mean size is within the margin. Agreement between methods doesn't show that they're right.", "quantities": [{"quantity": "the reaction's energy, in eV", "methods_and_checks": ["Plane-wave PAW DFT. rev-vdW-DF2 made the structures and vibrations, from starts that learned potentials proposed, and r²SCAN+rVV10, optB88-vdW and RPBE are single points on those structures. optB88-vdW is close kin to rev-vdW-DF2, so their agreement shows little, and RPBE has no dispersion, so it binds large fragments too weakly. A star marks what is adsorbed. Each fragment is alone in its cell on a clean face, where a film that grows is crowded and rough. Energies are electronic, with no zero-point energy unless they say so. Against 9 binding energies of H, O and small molecules on Ru, Rh and Ir, derived from measurements, the mean absolute error was 0.33 eV (29% of the mean size) in rev-vdW-DF2, 0.49 (43%) in r²SCAN+rVV10, 0.33 (29%) in optB88-vdW and 0.29 (25%) in RPBE. In rev-vdW-DF2, all of them were too strong. RPBE's error is mostly that of NH₃ and two alkanes, which it binds too weakly or not at all. In rev-vdW-DF2, 7 differences between them of over 0.2 eV (0.61 on average) were 25% off, and 100% had the right sign. So rev-vdW-DF2 missed our pass mark (0.2 eV and 25%, with differences under 50% off and 85% right in sign). Trends between faces are barely tested. No measured case had a halogen, a precursor or a large ligand, or was on Mo or a compound."], "members": [{"member": "C49-TiSi₂(021)", "note": "SiH3F* is taken as it lands from the gas, with no full bond from its Si to the slab. A form with one may be much lower, and may be the one in which it lands on another face.", "rev-vdW-DF2": -0.93, "r²SCAN+rVV10": -1.11, "optB88-vdW": -0.87, "RPBE": -0.8}, {"member": "C54-TiSi₂(111)", "rev-vdW-DF2": -0.25, "r²SCAN+rVV10": -0.28, "optB88-vdW": -0.25, "RPBE": -0.14}, {"member": "C54-TiSi₂(131)", "rev-vdW-DF2": -0.52, "r²SCAN+rVV10": -0.6, "optB88-vdW": -0.46, "RPBE": -0.52}, {"member": "CoSi(100)", "rev-vdW-DF2": -0.38, "r²SCAN+rVV10": -0.51, "optB88-vdW": -0.24, "RPBE": -0.25}, {"member": "CoSi₂(111)", "note": "SiH3F* is taken as it lands from the gas, with no full bond from its Si to the slab. A form with one may be much lower, and may be the one in which it lands on another face.", "rev-vdW-DF2": -0.99, "r²SCAN+rVV10": -1.28, "optB88-vdW": -0.84, "RPBE": -0.81}, {"member": "CsCl-type RuSi(110)", "rev-vdW-DF2": 0.03, "r²SCAN+rVV10": 0.09, "optB88-vdW": 0.01, "RPBE": 0.06}, {"member": "HfSi(210)", "rev-vdW-DF2": 0.16, "r²SCAN+rVV10": 0.17, "RPBE": 0.25}, {"member": "Ir(211)", "note": "SiH3F* is taken as it lands from the gas, with no full bond from its Si to the slab. A form with one may be much lower, and may be the one in which it lands on another face. SiH2F* has a pose 0.61 eV lower in rev-vdW-DF2 that counts as broken, though its Si–H distance is only 2.14 Å, so its energy depends on where a bond is taken to end.", "rev-vdW-DF2": -1.86, "r²SCAN+rVV10": -2.11, "optB88-vdW": -1.73, "RPBE": -1.76}, {"member": "IrSi(011)", "note": "SiH3F* is taken as it lands from the gas, with no full bond from its Si to the slab. A form with one may be much lower, and may be the one in which it lands on another face.", "rev-vdW-DF2": -1.63, "r²SCAN+rVV10": -2.0, "optB88-vdW": -1.4, "RPBE": -1.41}, {"member": "MnP-type RhSi(011)", "rev-vdW-DF2": -0.84, "r²SCAN+rVV10": -0.85, "optB88-vdW": -0.86, "RPBE": -0.77}, {"member": "Mo(110)", "rev-vdW-DF2": -0.36, "r²SCAN+rVV10": -0.38, "optB88-vdW": -0.35, "RPBE": -0.36}, {"member": "Mo(111)", "rev-vdW-DF2": -1.56, "r²SCAN+rVV10": -1.82, "optB88-vdW": -1.43, "RPBE": -1.43}, {"member": "Mo(321)", "rev-vdW-DF2": -1.06, "r²SCAN+rVV10": -1.13, "optB88-vdW": -1.03, "RPBE": -0.99}, {"member": "Mo₃Si(110)", "rev-vdW-DF2": 0.34, "r²SCAN+rVV10": 0.41, "optB88-vdW": 0.35, "RPBE": 0.38}, {"member": "Mo₅Si₃(110)", "rev-vdW-DF2": -0.7, "r²SCAN+rVV10": -0.7, "optB88-vdW": -0.74, "RPBE": -0.69}, {"member": "NbSi₂(10-12)", "rev-vdW-DF2": -0.34, "r²SCAN+rVV10": -0.41, "optB88-vdW": -0.41, "RPBE": -0.35}, {"member": "NiSi(010)", "rev-vdW-DF2": -0.61, "r²SCAN+rVV10": -0.84, "optB88-vdW": -0.53, "RPBE": -0.55}, {"member": "NiSi(111)", "note": "SiH3F* is taken as it lands from the gas, with no full bond from its Si to the slab. A form with one may be much lower, and may be the one in which it lands on another face.", "rev-vdW-DF2": -1.16, "r²SCAN+rVV10": -1.38, "optB88-vdW": -1.16, "RPBE": -1.16}, {"member": "NiSi₂(111)", "note": "SiH3F* is taken as it lands from the gas, with no full bond from its Si to the slab. A form with one may be much lower, and may be the one in which it lands on another face.", "rev-vdW-DF2": -0.67, "r²SCAN+rVV10": -0.9, "optB88-vdW": -0.67, "RPBE": -0.59}, {"member": "PtSi(011)", "note": "SiH3F* is taken as it lands from the gas, with no full bond from its Si to the slab. A form with one may be much lower, and may be the one in which it lands on another face.", "rev-vdW-DF2": -1.27, "r²SCAN+rVV10": -1.56, "optB88-vdW": -1.21, "RPBE": -1.29}, {"member": "TaSi₂(10-12)", "rev-vdW-DF2": -0.25, "r²SCAN+rVV10": -0.31, "optB88-vdW": -0.31, "RPBE": -0.24}, {"member": "Ti₅Si₃(0001)", "note": "SiH3F* has no spin in r²SCAN+rVV10, which would make the slab a stronger magnet. Its energy includes rev-vdW-DF2's change with spin less the clean slab's, of -0.02 eV. SiH3F* had the program's warning on its electronic state: unconfirmed state. SiH2F* has no spin in r²SCAN+rVV10, which would make the slab a stronger magnet. Its energy includes rev-vdW-DF2's change with spin less the clean slab's, of -0.01 eV. SiH2F* had the program's warning on its electronic state: unconfirmed state. H* has no spin in r²SCAN+rVV10, which would make the slab a stronger magnet. Its energy includes rev-vdW-DF2's change with spin less the clean slab's, of -0.03 eV. H* had the program's warning on its electronic state: changed order, unconfirmed state.", "rev-vdW-DF2": -0.95, "r²SCAN+rVV10": -0.97, "optB88-vdW": -0.93, "RPBE": -0.86}, {"member": "W(110)", "rev-vdW-DF2": -0.34, "r²SCAN+rVV10": -0.38, "optB88-vdW": -0.33, "RPBE": -0.35}, {"member": "ZrSi₂(021)", "note": "SiH3F* is taken as it lands from the gas, with no full bond from its Si to the slab. A form with one may be much lower, and may be the one in which it lands on another face.", "rev-vdW-DF2": -1.14, "r²SCAN+rVV10": -1.33, "optB88-vdW": -1.07, "RPBE": -1.02}, {"member": "hexagonal MoSi₂(10-11)", "note": "SiH3F* is taken as it lands from the gas, with no full bond from its Si to the slab. A form with one may be much lower, and may be the one in which it lands on another face. SiH2F* moves an atom of the slab by 0.94 Å, so it doesn't simply lie on the face as that was cut. SiH2F* has a pose 0.16 eV lower in rev-vdW-DF2 that counts as broken, though its Si–H distance is only 2.20 Å, so its energy depends on where a bond is taken to end.", "rev-vdW-DF2": -0.93, "r²SCAN+rVV10": -1.14, "optB88-vdW": -0.75, "RPBE": -0.5}, {"member": "tetragonal MoSi₂(110)", "rev-vdW-DF2": -0.03, "r²SCAN+rVV10": 0.08, "optB88-vdW": -0.07, "RPBE": -0.04}, {"member": "tetragonal MoSi₂(112)", "note": "SiH3F* is taken as it lands from the gas, with no full bond from its Si to the slab. A form with one may be much lower, and may be the one in which it lands on another face.", "rev-vdW-DF2": -1.02, "r²SCAN+rVV10": -1.18, "optB88-vdW": -1.02, "RPBE": -1.06}, {"member": "tetragonal WSi₂(112)", "note": "SiH3F* is taken as it lands from the gas, with no full bond from its Si to the slab. A form with one may be much lower, and may be the one in which it lands on another face.", "rev-vdW-DF2": -1.11, "r²SCAN+rVV10": -1.29, "optB88-vdW": -1.1, "RPBE": -1.15}, {"member": "δ-Ni₂Si(100)", "rev-vdW-DF2": -0.37, "r²SCAN+rVV10": -0.48, "RPBE": -0.31}]}, {"quantity": "the barrier, as the rise from the reactants to the highest of them, the top and the products, in eV", "methods_and_checks": ["Plane-wave PAW DFT. rev-vdW-DF2 made the structures and vibrations, from starts that learned potentials proposed, and r²SCAN+rVV10, optB88-vdW and RPBE are single points on those structures. optB88-vdW is close kin to rev-vdW-DF2, so their agreement shows little, and RPBE has no dispersion, so it binds large fragments too weakly. A star marks what is adsorbed. Each fragment is alone in its cell on a clean face, where a film that grows is crowded and rough. Energies are electronic, with no zero-point energy unless they say so. Against 15 barriers of small molecules on Ru, Rh, Ir and NiAl, derived from measurements (three are those of functionals that match molecular beams, one of them RPBE), the mean absolute error was 0.41 eV (46% of the mean size) in rev-vdW-DF2, 0.50 (55%) in r²SCAN+rVV10, 0.35 (39%) in optB88-vdW and 0.16 (18%) in RPBE. On average rev-vdW-DF2 put the 7 from the gas 0.56 eV (77%) too low, the 5 splittings on the surface 0.29 eV (31%) too low and the 3 recombinations 0.28 eV (22%) too high. In rev-vdW-DF2, 29 differences between them of over 0.2 eV (0.87 on average) were 58% off, and 86% had the right sign. So rev-vdW-DF2 missed our pass mark (0.2 eV and 25%, with differences under 50% off and 85% right in sign). RPBE met it. Trends between faces are barely tested. No measured case had a halogen, a precursor or a large ligand, or was on Mo or a silicide."], "members": [{"member": "C49-TiSi₂(021)", "note": "SiH3F* is taken as it lands from the gas, with no full bond from its Si to the slab. A form with one may be much lower, and may be the one in which it lands on another face.", "rev-vdW-DF2": 0.16, "r²SCAN+rVV10": 0.15, "optB88-vdW": 0.21, "RPBE": 0.26}, {"member": "C54-TiSi₂(111)", "note": "The saddle's mode hardly changes the reacting Si–H distance, so it's mainly another motion, such as a turn, a slide or an approach to the slab.", "optB88-vdW": 0.18, "RPBE": 0.27}, {"member": "C54-TiSi₂(131)", "rev-vdW-DF2": 0.1, "r²SCAN+rVV10": 0.12, "optB88-vdW": 0.12, "RPBE": 0.1}, {"member": "CoSi(100)", "note": "On PET-MAD the molecule broke as it landed in 21 of 40 tries, so it probably also has a faster way to split than this one.", "rev-vdW-DF2": 0.16, "r²SCAN+rVV10": 0.12, "optB88-vdW": 0.24, "RPBE": 0.21}, {"member": "CoSi₂(111)", "note": "SiH3F* is taken as it lands from the gas, with no full bond from its Si to the slab. A form with one may be much lower, and may be the one in which it lands on another face.", "r²SCAN+rVV10": 0.29, "optB88-vdW": 0.55, "RPBE": 0.57}, {"member": "CsCl-type RuSi(110)", "note": "On PET-MAD the molecule broke as it landed in 17 of 40 tries, so it probably also has a faster way to split than this one.", "rev-vdW-DF2": 0.37, "r²SCAN+rVV10": 0.47, "optB88-vdW": 0.37, "RPBE": 0.42}, {"member": "HfSi(210)", "rev-vdW-DF2": 0.28, "r²SCAN+rVV10": 0.32, "optB88-vdW": 0.29, "RPBE": 0.32}, {"member": "Ir(211)", "note": "In DFT a rough band between a minimum of the reactants and one of the products showed no saddle above both, so the top is the highest minimum on it. SiH3F* is taken as it lands from the gas, with no full bond from its Si to the slab. A form with one may be much lower, and may be the one in which it lands on another face. SiH2F* has a pose 0.61 eV lower in rev-vdW-DF2 that counts as broken, though its Si–H distance is only 2.14 Å, so its energy depends on where a bond is taken to end. On PET-MAD the molecule broke as it landed in 39 of 40 tries, so it probably also has a faster way to split than this one.", "rev-vdW-DF2": 0.01, "r²SCAN+rVV10": 0.0, "optB88-vdW": 0.01, "RPBE": 0.02}, {"member": "IrSi(011)", "note": "The saddle's mode hardly changes the reacting Si–H distance, so it's mainly another motion, such as a turn, a slide or an approach to the slab. SiH3F* is taken as it lands from the gas, with no full bond from its Si to the slab. A form with one may be much lower, and may be the one in which it lands on another face. On PET-MAD the molecule broke as it landed in 5 of 40 tries, so it probably also has a faster way to split than this one.", "rev-vdW-DF2": 0.0, "r²SCAN+rVV10": 0.01, "optB88-vdW": 0.0, "RPBE": 0.02}, {"member": "MnP-type RhSi(011)", "note": "In DFT a rough band between a minimum of the reactants and one of the products showed no saddle above both, so the top is the highest minimum on it.", "rev-vdW-DF2": 0.29, "r²SCAN+rVV10": 0.43, "optB88-vdW": 0.21}, {"member": "Mo(110)", "note": "On PET-MAD the molecule broke as it landed in 36 of 40 tries, so it probably also has a faster way to split than this one.", "rev-vdW-DF2": 0.01, "r²SCAN+rVV10": 0.01, "optB88-vdW": 0.01, "RPBE": 0.02}, {"member": "Mo(111)", "note": "On PET-MAD the molecule broke as it landed in 35 of 40 tries, so it probably also has a faster way to split than this one.", "rev-vdW-DF2": 0.03, "r²SCAN+rVV10": 0.03, "optB88-vdW": 0.03, "RPBE": 0.04}, {"member": "Mo(321)", "note": "On PET-MAD the molecule broke as it landed in 37 of 40 tries, so it probably also has a faster way to split than this one.", "rev-vdW-DF2": 0.0, "r²SCAN+rVV10": 0.01, "optB88-vdW": 0.01, "RPBE": 0.01}, {"member": "Mo₃Si(110)", "note": "In DFT a rough band between a minimum of the reactants and one of the products showed no saddle above both, so the top is the highest minimum on it.", "rev-vdW-DF2": 0.34, "r²SCAN+rVV10": 0.41, "optB88-vdW": 0.35, "RPBE": 0.38}, {"member": "Mo₅Si₃(110)", "note": "On PET-MAD the molecule broke as it landed in 19 of 40 tries, so it probably also has a faster way to split than this one.", "rev-vdW-DF2": 0.03, "r²SCAN+rVV10": 0.03, "optB88-vdW": 0.03, "RPBE": 0.02}, {"member": "NbSi₂(10-12)", "rev-vdW-DF2": 0.05, "r²SCAN+rVV10": 0.06, "optB88-vdW": 0.07, "RPBE": 0.05}, {"member": "NiSi(010)", "rev-vdW-DF2": 0.14, "r²SCAN+rVV10": 0.19, "optB88-vdW": 0.14, "RPBE": 0.17}, {"member": "NiSi(111)", "note": "In DFT a rough band between a minimum of the reactants and one of the products showed no saddle above both, so the top is the highest minimum on it. SiH3F* is taken as it lands from the gas, with no full bond from its Si to the slab. A form with one may be much lower, and may be the one in which it lands on another face.", "rev-vdW-DF2": 0.14, "r²SCAN+rVV10": 0.1, "optB88-vdW": 0.2, "RPBE": 0.21}, {"member": "NiSi₂(111)", "note": "SiH3F* is taken as it lands from the gas, with no full bond from its Si to the slab. A form with one may be much lower, and may be the one in which it lands on another face.", "rev-vdW-DF2": 0.73, "r²SCAN+rVV10": 0.69, "optB88-vdW": 0.81, "RPBE": 0.87}, {"member": "PtSi(011)", "note": "SiH3F* is taken as it lands from the gas, with no full bond from its Si to the slab. A form with one may be much lower, and may be the one in which it lands on another face.", "rev-vdW-DF2": 0.37, "r²SCAN+rVV10": 0.27, "optB88-vdW": 0.47}, {"member": "TaSi₂(10-12)", "rev-vdW-DF2": 0.07, "r²SCAN+rVV10": 0.09, "optB88-vdW": 0.09, "RPBE": 0.08}, {"member": "Ti₅Si₃(0001)", "note": "The saddle's mode hardly changes the reacting Si–H distance, so it's mainly another motion, such as a turn, a slide or an approach to the slab. SiH3F* has no spin in r²SCAN+rVV10, which would make the slab a stronger magnet. Its energy includes rev-vdW-DF2's change with spin less the clean slab's, of -0.02 eV. SiH3F* had the program's warning on its electronic state: unconfirmed state. SiH2F* has no spin in r²SCAN+rVV10, which would make the slab a stronger magnet. Its energy includes rev-vdW-DF2's change with spin less the clean slab's, of -0.01 eV. SiH2F* had the program's warning on its electronic state: unconfirmed state. H* has no spin in r²SCAN+rVV10, which would make the slab a stronger magnet. Its energy includes rev-vdW-DF2's change with spin less the clean slab's, of -0.03 eV. H* had the program's warning on its electronic state: changed order, unconfirmed state. On a rigid slab the saddle has no imaginary mode, so its lowest one is left out of the rates. The top has no spin in r²SCAN+rVV10, which would make the slab a stronger magnet. Its energy includes rev-vdW-DF2's change with spin less the clean slab's, of -0.03 eV. The top had the program's warning on its electronic state: unconfirmed state. On PET-MAD the molecule broke as it landed in 11 of 40 tries, so it probably also has a faster way to split than this one.", "rev-vdW-DF2": 0.52, "r²SCAN+rVV10": 0.56, "optB88-vdW": 0.52, "RPBE": 0.61}, {"member": "W(110)", "note": "On PET-MAD the molecule broke as it landed in 18 of 40 tries, so it probably also has a faster way to split than this one.", "rev-vdW-DF2": 0.04, "r²SCAN+rVV10": 0.04, "optB88-vdW": 0.04, "RPBE": 0.05}, {"member": "ZrSi₂(021)", "note": "SiH3F* is taken as it lands from the gas, with no full bond from its Si to the slab. A form with one may be much lower, and may be the one in which it lands on another face. ", "rev-vdW-DF2": 0.25, "r²SCAN+rVV10": 0.26, "optB88-vdW": 0.31, "RPBE": 0.28}, {"member": "hexagonal MoSi₂(10-11)", "note": "The saddle's mode hardly changes the reacting Si–H distance, so it's mainly another motion, such as a turn, a slide or an approach to the slab. SiH3F* is taken as it lands from the gas, with no full bond from its Si to the slab. A form with one may be much lower, and may be the one in which it lands on another face. SiH2F* moves an atom of the slab by 0.94 Å, so it doesn't simply lie on the face as that was cut. SiH2F* has a pose 0.16 eV lower in rev-vdW-DF2 that counts as broken, though its Si–H distance is only 2.20 Å, so its energy depends on where a bond is taken to end.", "r²SCAN+rVV10": 0.24, "optB88-vdW": 0.27, "RPBE": 0.33}, {"member": "tetragonal MoSi₂(110)", "note": "On PET-MAD the molecule broke as it landed in 9 of 40 tries, so it probably also has a faster way to split than this one.", "rev-vdW-DF2": 0.03, "r²SCAN+rVV10": 0.08, "optB88-vdW": 0.03, "RPBE": 0.04}, {"member": "tetragonal MoSi₂(112)", "note": "SiH3F* is taken as it lands from the gas, with no full bond from its Si to the slab. A form with one may be much lower, and may be the one in which it lands on another face.", "rev-vdW-DF2": 0.3, "r²SCAN+rVV10": 0.31, "optB88-vdW": 0.38, "RPBE": 0.38}, {"member": "tetragonal WSi₂(112)", "note": "SiH3F* is taken as it lands from the gas, with no full bond from its Si to the slab. A form with one may be much lower, and may be the one in which it lands on another face.", "rev-vdW-DF2": 0.26, "r²SCAN+rVV10": 0.26, "optB88-vdW": 0.35, "RPBE": 0.36}, {"member": "δ-Ni₂Si(100)", "note": "On PET-MAD the molecule broke as it landed in 6 of 40 tries, so it probably also has a faster way to split than this one.", "rev-vdW-DF2": 0.2, "optB88-vdW": 0.22, "RPBE": 0.2}]}]}